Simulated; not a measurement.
{"formula": "Sc6CP2S3", "space_group": "C2/m", "property": "Bader charges", "method": {"name": "r²SCAN, with Bader's analysis of the density", "program": "our DFT code", "known_error": "In our tests on over 100 crystals, our DFT code's and VASP's mean charges of an element differed by 0.01 e in the median, and by about 0.3 e at most, in perchlorates, where our DFT code's match a calculation with all the electrons."}, "notes": ["A Bader charge is not an oxidation state: in a salt it's usually smaller, and in an alloy it also counts how the atoms share the space.", "Our own script averages the atoms' charges, and gives any maximum of the density on a bond between two like atoms of a non-metal or metalloid to those atoms.", "Electrons between the atoms, as in an electride, count as an atom's unless the density has a maximum there."], "values": {"mean_charges_e": {"Sc": 1.71, "C": -2.24, "P": -1.82, "S": -1.46}, "mean_basin_volumes_Å3": {"Sc": 10.4, "C": 19.4, "P": 25.8, "S": 25.0}}, "structure": {"cell": {"a": 16.038, "b": 3.622, "c": 7.383, "beta": 103.7}, "sites": [["Sc", "4i", 0.1483, 0, 0.0766], ["Sc", "4i", 0.1655, 0, 0.5788], ["Sc", "4i", 0.4992, 0, 0.7853], ["C", "2a", 0, 0, 0], ["P", "4i", 0.3336, 0, 0.6683], ["S", "2c", 0, 0, 0.5], ["S", "4i", 0.3324, 0, 0.1645]], "relaxed_in": "r²SCAN", "starting_structure": "a calculated one from the Alexandria database"}, "ground_state": {"method": "r²SCAN", "program": "our DFT code", "energy_above_hull_meV_per_atom": 23, "magnetic_order": "none"}, "run_times": {"this_property": ["Our DFT code, r²SCAN single point with Bader charges (12 atoms, 450 k-points): 17 s on 16 vCPUs (AMD EPYC)."]}}